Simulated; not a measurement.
{"formula": "BaRu2O8", "space_group": "C2/m", "property": "electric field gradients and quadrupole couplings", "method": {"name": "r²SCAN", "program": "dft", "known_error": "In our tests on 74 crystals, none a known magnet or with a U, 83 quadrupole couplings lay typically 10% from the measured ones, but small ones can be far off, and in four salts with nearly degenerate d orbitals Fe's Mössbauer splittings were mostly 1.6 to 3 times too large."}, "notes": ["The gradients are for atoms at rest. Vzz is the tensor's principal value of largest size. A coupling is the size of eQVzz/h, for the isotope's tabulated quadrupole moment Q (Stone, IAEA, INDC(NDS)-0833, 2021). A site's number counts its element's sites in the structure's order.", "The gradients are those of the magnetic state, whose order, uneven filling of the orbitals or slight distortion can give a site a gradient or an asymmetry that the structure's symmetry forbids. Where it makes a site's atoms differ, the largest is given. An NQR line leaves out the hyperfine field of that order, which would split it.", "The remaining notes are on the crystal's structure and ground state.", "Without a U, r²SCAN can turn an insulating oxide or halide with moments into a metal.", "r²SCAN can give a metal moments that are too large, or that the real one lacks, and can choose the wrong order."], "caution": "Some of these results are doubtful; see the notes after them.", "values": {"sites": {"Ba": {"Vzz_1e21_V_per_m2": 10.0, "asymmetry": 0.14, "isotope": "137Ba", "quadrupole_coupling_size_MHz": 57.1, "highest_NQR_line_MHz": 28.6}, "Ru": {"Vzz_1e21_V_per_m2": -6.78, "asymmetry": 0.56, "isotope": "101Ru", "quadrupole_coupling_size_MHz": 75.4, "highest_NQR_line_MHz": 21.5}, "O1": {"Vzz_1e21_V_per_m2": 7.72, "asymmetry": 0.42, "Vzz_axis": "towards a neighbouring Ru", "isotope": "17O", "quadrupole_coupling_size_MHz": 4.78, "highest_NQR_line_MHz": 1.39}, "O2": {"Vzz_1e21_V_per_m2": 7.62, "asymmetry": 0.37, "Vzz_axis": "towards a neighbouring Ru", "isotope": "17O", "quadrupole_coupling_size_MHz": 4.72, "highest_NQR_line_MHz": 1.38}, "O3": {"Vzz_1e21_V_per_m2": 7.19, "asymmetry": 0.49, "Vzz_axis": "towards a neighbouring Ru", "isotope": "17O", "quadrupole_coupling_size_MHz": 4.45, "highest_NQR_line_MHz": 1.28}}}, "structure": {"cell": {"a": 10.806, "b": 5.318, "c": 6.742, "beta": 111.63}, "sites": [["Ba", "2a", 0, 0, 0], ["Ru", "4i", 0.2115, 0, 0.694], ["O", "4i", 0.1666, 0, 0.4193], ["O", "4i", 0.3828, 0, 0.8186], ["O", "8j", 0.1442, 0.2507, 0.7802]], "relaxed_in": "r²SCAN", "starting_structure": "a calculated one from the Alexandria database"}, "ground_state": {"method": "r²SCAN", "program": "dft", "energy_above_hull_meV_per_atom": 100, "magnetic_order": "ferromagnetic", "kind_of_order_is_decided_in_this_method": false}, "notes_on_the_results": {"notes": ["By Löwdin's projections, O1's p orbital along the axis of Vzz holds 1.43 electrons, and the two across it 1.65 each on average; O2's p orbital along the axis of Vzz holds 1.41 electrons, and the two across it 1.63 each on average; O3's p orbital along the axis of Vzz holds 1.40 electrons, and the two across it 1.61 each on average. These counts move charge from anions to cations, so they compare only between sites with like neighbours, and to about 0.03 electron. In our tests such counts followed large changes of a gradient, but not always those of about 10%.", "At Ba and Ru, a coarser mesh of k-points may change the gradient by up to a quarter, or by 0.04 × 10²¹ V/m² where it is small.", "The remaining notes are on the crystal's structure and ground state.", "The magnetic order is undecided, since the lowest states are too close to rank with confidence.", "The ground state leaves out spin–orbit coupling, which is strong on Ru, and can change or remove the moments, and with them the order and any gap."]}, "run_times": {"this_property": ["r²SCAN single point with electric field gradients, 2 runs (11 atoms, spin-polarised): 30 s (480 k-points) and 49 s (1,056 k-points) on 16 vCPUs (AMD EPYC).", "r²SCAN single point (11 atoms, 540 k-points, spin-polarised): 40 s on 16 vCPUs (AMD EPYC).", "Together these used 32 vCPU-minutes."]}}